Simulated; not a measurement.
{"formula": "Fe2Al9", "space_group": "P2_1/c", "property": "vacancy", "of": {"defect": "Al vacancy", "site": ["Al", "2a", 0, 0, 0], "charge": 0}, "method": {"name": "r²SCAN supercell, relaxed in a fixed cell", "program": "dft", "known_error": "In 25 pure metals the vacancy's energy was 0.3 eV from the measured one on average and up to 1.1 eV off; no alloy or metallic compound was checked, and of magnetic compounds only two oxides, whose O vacancies were 0.3 and 0.9 eV too high."}, "notes": ["It is in a ferromagnetic supercell of 88 atoms that repeats every 11.9 Å.", "An element's sites are numbered in the order in which the structure lists them.", "The remaining notes are on the crystal's structure and ground state.", "r²SCAN puts the magnetic metals Cr, Fe and Co too low in energy beside many of their compounds, so one that has been made can seem unstable, most of all where that element is among its competing phases."], "caution": "Some of these results are doubtful; see the notes after them.", "structure": {"cell": {"a": 6.089, "b": 6.326, "c": 8.601, "beta": 95.09}, "sites": [["Fe", "4e", 0.263, 0.1173, 0.834], ["Al", "2a", 0, 0, 0], ["Al", "4e", 0.0755, 0.6928, 0.2247], ["Al", "4e", 0.2213, 0.1195, 0.5454], ["Al", "4e", 0.3906, 0.6875, 0.4942], ["Al", "4e", 0.4179, 0.0472, 0.2703]], "relaxed_in": "r²SCAN", "starting_structure": "a calculated one from the Materials Project"}, "values": {"formation_energy_with_its_atom_put_in_its_element_eV": 1.58, "the_same_with_no_atom_moved_eV": 1.93, "element_as": "fcc Al (space group Fm-3m)", "change_of_net_moment_muB": 1.5}, "ground_state": {"method": "r²SCAN", "program": "dft", "energy_above_hull_meV_per_atom": 35, "magnetic_order": "ferromagnetic", "kind_of_order_is_decided_in_this_method": false}, "notes_on_the_results": {"notes": ["Of the sites that DFT relaxed, the cheapest is Al1.", "Relaxing moves the nearest atoms: 2 Fe by 0.16 Å outwards on average; 8 Al by 0.08 to 0.25 Å inwards.", "A learned potential (PET-OMat) gave DFT its first guesses, and found no other low minimum by pushing the atoms around this vacancy. From the undistorted crystal, DFT reached the same energy. Also relaxed: Al4, 0.06 eV higher (its largest move is Al's 0.30 Å); Al5, 0.25 eV higher (its largest move is Al's 0.22 Å); Al2, 0.27 eV higher (its largest move is Al's 0.48 Å and its shortest new contact is Al–Fe at 3.46 Å); Al3, 0.47 eV higher.", "The crystal lies above a mixture that has elemental Al, so Al's chemical potential in it may be above the element's, which would raise the energy by as much.", "The remaining notes are on the crystal's structure and ground state.", "The magnetic order is undecided, since the lowest states are too close to rank with confidence. DFT often gives a metal weak moments that the real one lacks, so this one's may not be real."]}, "run_times": {"this_property": ["The learned potential PET-OMat, relaxations of a supercell with a vacancy (87 atoms, 5 defect positions): 69 s on 16 vCPUs (AMD EPYC).", "r²SCAN relaxation in a fixed cell, 9 runs (16 k-points, spin-polarised): from 1.8 min (87 atoms, 5 steps) to 4.9 min (87 atoms, 8 steps) on 16 vCPUs (AMD EPYC), summing to 31 min.", "r²SCAN single point, 8 runs (spin-polarised): from 13 s (22 atoms, 64 k-points) to 8.0 min (87 atoms, 5×5×5 k-mesh) on 16 vCPUs (AMD EPYC), summing to 21 min.", "r²SCAN single point (87 atoms, 5×5×5 k-mesh, spin-polarised): 12 min on 32 vCPUs (AMD EPYC).", "Together these used 20 vCPU-hours.", "Its runs, timed or not, include those on the perfect crystal, but not any shared ones behind its element's energy."]}}